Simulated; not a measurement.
{"formula": "Hf2Co3Ni", "space_group": "R-3m", "property": "magnetocrystalline anisotropy and orbital moments", "method": {"name": "r²SCAN with spin–orbit coupling, in the projected form, by second variation, summed by tetrahedra, without the spins' canting", "program": "dft", "known_error": "On 20 ferromagnetic metals in our tests, given their measured structures and orders, it had the measured easy direction for 16 and the anisotropy constant within a factor of two for 10, but another order can reverse its sign. r²SCAN has no unique form for spins that can tilt. On 60 random magnets with small cells, in the DFT code but with smearing, older PAW data and coarser k-meshes, the spin–orbit part in its multicollinear form, which we trust less, differed from the projected form's by a median of 21%, and had the other sign for 6."}, "notes": ["With so heavy an element, second variation can be a third off a self-consistent result.", "The anisotropy is for 0 K, and includes the dipolar energy. We haven't tested the orbital moments against measurements.", "The remaining notes are on the crystal's structure and ground state.", "r²SCAN puts the magnetic metals Cr, Fe and Co too low in energy beside many of their compounds, so one that has been made can seem unstable, most of all where that element is among its competing phases.", "r²SCAN can give a metal moments that are too large, or that the real one lacks, and can choose the wrong order."], "values": {"anisotropy_constant_MJ_per_m3": -2.37, "anisotropy_energy_meV_per_magnetic_atom": -0.4, "easy_plane_at_right_angles_to": "c", "direction_is_clear_of_the_k_point_error": true, "field_that_turns_it_out_of_the_plane_T": 13, "spin_magnetisation_T": 0.46, "orbital_moments_μB": {"spins along c": {"Hf": -0.014, "Co": 0.069, "Ni": 0.008}, "spins along a": {"Hf": -0.029, "Co": 0.093, "Ni": 0.019}}}, "structure": {"cell": {"a": 4.797, "c": 12.336}, "sites": [["Hf", "6c", 0, 0, 0.3799], ["Co", "9d", 0.5, 0, 0.5], ["Ni", "3a", 0, 0, 0]], "relaxed_in": "r²SCAN", "starting_structure": "a calculated one from the Alexandria database"}, "ground_state": {"method": "r²SCAN", "program": "dft", "energy_above_hull_meV_per_atom": 39, "magnetic_order": "ferromagnetic"}, "notes_on_the_results": {"notes": ["Spin–orbit coupling is added to the collinear state by second variation. In r²SCAN the spin moments within atomic spheres are Hf −0.24, Co 1.49, Ni −0.09 μB.", "The spins lie in the plane at right angles to c. Along c they cost 0.40 meV per magnetic atom more, so K = −2.37 MJ/m³, to within about 0.08 from the k-points and how they are summed.", "In meV per magnetic atom, the energy along a less that along c is made of −0.394 from spin–orbit coupling in second variation with smearing, +0.012 from removing the smearing and −0.022 from the dipolar fields between the atoms (without a sample's shape). Half the change in each element's spin–orbit energy is Hf −0.128, Co −0.264, Ni −0.003. That splits what two elements cause together equally between them, and would add up to the first part if second order were exact.", "Orbital moments are means over a site's atoms, projected on orthogonalised (Löwdin) atomic orbitals, in second variation, and positive where parallel to the atom's spin.", "As a magnet it has no easy axis, and so no magnetic hardness.", "The dipolar part is summed over the spin density of the run without spin–orbit coupling. It leaves out each atom's field on itself, taking an atom to be all the points that lie nearest to it. With touching spheres as the atoms, it would be −0.021 meV per magnetic atom, in place of −0.022.", "In its projected form, r²SCAN sees the spin density only along the direction that is being tested, so a tilt of the spins away from that direction has no exchange field. Symmetry lets the spins cant when they lie along some of these directions. The projected form leaves out the energy of that canting, which can exceed the whole anisotropy, and reverse its sign.", "The finest k-mesh has 3,584 points. The directions' energies are summed on it by tetrahedra, which have no smearing but converge more slowly with the k-mesh. The density, the spin and orbital moments and the elements' shares have a Gaussian smearing of 0.1 eV. The PAW data and the cutoff, of 561 eV, are the defaults of the DFT code."]}, "run_times": {"this_property": ["r²SCAN single point (6 atoms, 448 k-points, spin-polarised): 26 s on 4 vCPUs (Intel Xeon).", "NumPy and SciPy, dipolar sum over the spin density: 5 s on 4 vCPUs (Intel Xeon).", "r²SCAN single point with force-theorem magnetic anisotropy, continued from the converged state (6 atoms, 448 k-points, 3,584-point k-mesh for the non-self-consistent bands, spin-polarised): 3.5 min on 4 vCPUs (Intel Xeon).", "Together these used 16 vCPU-minutes."]}}